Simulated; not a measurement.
{"formula": "Ti3IrGa2", "space_group": "C2/c", "property": "relaxed structure and formation energy", "method": {"name": "r²SCAN", "program": "dft", "known_error": "On alloys and other crystals with few anions or none in our tests, it missed measured formation enthalpies by 0.05 eV per atom and volumes by 1.5% on average. Its competing phases and elements may have used any of our builds. Put on one zero, their energies agreed within 0.13 meV per atom in nine of ten, but about one magnetic run in fifty ended in another state."}, "notes": ["A learned potential took the relaxation's first steps, and DFT finished it. No distortion of lower symmetry was looked for, except any that an order of spins or orbitals brings, so the crystal may be unstable against one.", "The values with spin–orbit coupling rest on a further run, with no atom moved. All the others leave it out.", "The hull is built from a list of measured and predicted phases of these elements, in the same method. Most of those were relaxed by a learned potential and then loosely by DFT, which in a few left the potential's cell as it was.", "In our tests the cohesive energies of 22 transition metals missed by 0.4 eV per atom on average, and a compound carries its elements' errors in proportion.", "The states at the Fermi level are averaged over about 0.1 eV.", "A label such as Ti1 counts that element's sites, in the structure's order.", "The formation energy is relative to ω-Ti (lower in r²SCAN than its usual form), fcc Ir and α-Ga.", "Our list of phases has no other structure of this formula, so none was compared."], "values": {"formation_energy_eV_per_atom": -0.607, "energy_above_hull_meV_per_atom": 73, "cohesive_energy_eV_per_atom": 5.08, "band_gap_eV": 0.0, "states_at_fermi_level_per_eV_per_atom": 0.7, "unenhanced_sommerfeld_coefficient_mJ_per_K2_per_mol_of_atoms": 1.65, "density_g_per_cm3": 8.55, "volume_Å3_per_atom": 15.38, "magnetic_order": "none", "formation_energy_with_spin_orbit_eV_per_atom": -0.607, "band_gap_with_spin_orbit_eV": 0.0, "states_at_fermi_level_with_spin_orbit_per_eV_per_atom": 0.7, "dimensions_of_bonding": 3, "is_polar": false, "nearest_neighbours_Å": {"Ti–Ir": 2.63, "Ti–Ga": 2.66}, "neighbours": {"Ti1": "4 Ir (1 at 2.64, 1 at 2.70 and 2 at 2.90 Å), 4 Ga (2 at 2.73 and 2 at 2.74 Å) and 4 Ti (2 at 2.79 and 2 at 3.02 Å) [cuboctahedron]", "Ti2": "2 Ir at 2.63 and 2.81 Å, 6 Ga at 2.66 to 3.17 Å and 4 Ti (1 at 2.79, 2 at 2.92 and 1 at 2.97 Å) [anticuboctahedron]", "Ir": "8 Ti at 2.63 to 2.90 Å, 2 Ga at 2.69 Å and 2 Ir at 2.99 Å [cuboctahedron]", "Ga": "8 Ti at 2.66 to 3.17 Å, 1 Ir at 2.69 Å and 3 Ga (1 at 2.82 and 2 at 2.93 Å) [anticuboctahedron]"}, "lowest_mixture_of_other_formulas": [{"formula": "Ti5Ga3", "space_group": "I4/mcm", "share_of_atoms": 0.5, "formation_energy_eV_per_atom": -0.507, "structure_is_from": "the Materials Project"}, {"formula": "TiIrGa", "space_group": "P-62m", "share_of_atoms": 0.438, "formation_energy_eV_per_atom": -0.865, "structure_is_from": "Alexandria"}, {"formula": "Ti2Ir", "space_group": "I4/mmm", "share_of_atoms": 0.062, "formation_energy_eV_per_atom": -0.781, "structure_is_by_analogy": true}], "energy_above_that_mixture_meV_per_atom": 73}, "structure": {"cell": {"a": 13.585, "b": 5.343, "c": 5.257, "beta": 104.65}, "sites": [["Ti", "4e", 0, 0.1394, 0.25], ["Ti", "8f", 0.1658, 0.3813, 0.5789], ["Ir", "4e", 0, 0.6335, 0.25], ["Ga", "8f", 0.1641, 0.1213, 0.036]], "relaxed_in": "r²SCAN", "before_relaxation": {"source": "a calculated one from the Alexandria database", "space_group": "C2/c", "cell": {"a": 13.688, "b": 5.384, "c": 5.266, "beta": 104.42}, "sites": [["Ti", "4e", 0, 0.1404, 0.25], ["Ti", "8f", 0.1652, 0.3828, 0.5767], ["Ir", "4e", 0, 0.6363, 0.25], ["Ga", "8f", 0.1646, 0.1197, 0.0372]]}}, "notes_on_the_results": {"notes": ["No lower state came from starting with parallel or opposed spins."]}, "run_times": {"relaxation_and_ground_state": ["The learned potential PET-MAD, first guess at the structure, which DFT may not use (12 atoms): 11 s on 4 vCPUs (Intel Xeon).", "r²SCAN single point, 2 runs (12 atoms): 9 s (200 k-points, light settings) and 12 s (60 k-points, spin-polarised) on 4 vCPUs (AMD EPYC).", "r²SCAN single point, 9 runs: from 10 s to 28 s (both of those: 12 atoms, 200 k-points, spin-polarised, light settings) on 16 vCPUs, summing to 2.7 min.", "r²SCAN relaxation (12 atoms, 224 k-points, 6 steps): 12 s on 16 vCPUs (AMD EPYC).", "r²SCAN single point with band energies (12 atoms, 240 k-points, bands at 320 k-points): 20 s on 16 vCPUs (Intel Xeon).", "r²SCAN single point with density of states (12 atoms, 120 k-points, 960-point k-mesh for the density of states): 10 s on 16 vCPUs (AMD EPYC).", "r²SCAN+SOC single point with density of states (12 atoms, 120 k-points, 960-point k-mesh for the density of states): 33 s on 16 vCPUs (AMD EPYC).", "Together these used 65 vCPU-minutes."]}}